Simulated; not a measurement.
{"formula": "MgAu12In3", "space_group": "P4/mmm", "property": "plasma frequency and Fermi velocity", "method": {"name": "r²SCAN", "program": "The DFT code and BoltzTraP2 26.3.1", "known_error": "In our tests on 28 metals, its plasma frequencies missed the measured ones by 13% in the median and were mostly too high, most of all in the magnets Fe and FeSn, at 1.7 and 2.6 times the measured."}, "notes": ["BoltzTraP2 interpolated the bands from 8720 irreducible k-points. The sums over the Fermi surface are at 300 K, without spin–orbit coupling. The plasma frequency is Drude's, unscreened. All electrons are taken to have one mean free path λ, which isn't calculated. Correlations that make electrons heavier are left out."], "structure": {"cell": {"a": 4.177, "c": 16.63}, "sites": [["Mg", "1a", 0, 0, 0], ["Au", "1c", 0.5, 0.5, 0], ["Au", "1d", 0.5, 0.5, 0.5], ["Au", "2h", 0.5, 0.5, 0.2463], ["Au", "4i", 0, 0.5, 0.1197], ["Au", "4i", 0, 0.5, 0.3734], ["In", "1b", 0, 0, 0.5], ["In", "2g", 0, 0, 0.2469]], "relaxed_in": "r²SCAN", "starting_structure": "a calculated one from the Alexandria database"}, "values": {"plasma_frequency_eV": 7.48, "rms_fermi_velocity_1e5_m_per_s": 11.2, "resistivity_times_mean_free_path_1e-16_ohm_m2": 10.2, "lowest_plasma_frequency_eV": 7.23, "highest_plasma_frequency_eV": 7.59, "resistivity_times_mean_free_path_along_best_axis_1e-16_ohm_m2": 9.91, "resistivity_times_mean_free_path_along_worst_axis_1e-16_ohm_m2": 10.7}, "ground_state": {"method": "r²SCAN", "program": "dft", "energy_above_hull_meV_per_atom": 27, "magnetic_order": "none"}, "notes_on_the_results": {"notes": ["The plasma frequency is 7.59 eV in the ab plane and 7.23 along c, with a root mean square of 7.48. On their own k-mesh, these sums have 0.31 states per eV and atom at the Fermi level.", "The resistivity times λ is 9.91 × 10⁻¹⁶ Ω m² in the ab plane and 10.7 along c, with a harmonic mean of 10.2."]}, "run_times": {"this_property": ["r²SCAN single point with band energies, 32 runs (16 atoms, 196 k-points): from 8 s (bands at 40 k-points) to 2.3 min (bands at 623 k-points) on 16 vCPUs, summing to 25 min.", "BoltzTraP2, band interpolation and Boltzmann transport, 5 runs (16 atoms, 9 bands): from 14 s (40 irreducible k-points) to 23 s (1,224 irreducible k-points) on 4 vCPUs (AMD EPYC), summing to 91 s.", "BoltzTraP2, band interpolation and Boltzmann transport, 2 runs (16 atoms, 9 bands): 56 s (3,168 irreducible k-points) and 8.0 min (8,720 irreducible k-points) on 32 vCPUs.", "Together these used 12 vCPU-hours."]}}